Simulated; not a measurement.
{"series": "On the (110) face of a rutile dioxide, a metal atom takes 4 SCH₃", "what_changes": "the compound", "about": "These values are gathered from the members' own records, and the series may have further members that aren't given here. A pair of members is compared in the methods that have both. The methods disagree on it if two put it in opposite orders, each by more than any stated margin, and it's otherwise too close to tell if one is within that margin. Signs are counted likewise. A percentage is null where the mean size is within the margin. Agreement between methods doesn't show that they're right.", "quantities": [{"quantity": "the energy of the whole removal from this site, in eV", "methods_and_checks": ["A model of a step in thermal atomic layer etching. Materials and reagents are varied systematically, so this pair needn't be a known or workable etch. Each value is the energy of its equation's right side less the left, so a large positive one is a very unfavourable step. What isn't in square brackets is a gas. Each gas is the one written molecule, though some would condense or form dimers, as those of Al and Ga do strongly. Plane-wave PAW DFT, with no zero-point terms. Learned potentials proposed the structures, r²SCAN+rVV10 converged them, and any other method is a single point on those. RPBE has no dispersion term, so can put a state that dispersion binds, as it does a large adsorbed molecule, far too high. This sort missed our check against whether acetylacetone etches oxide powders continuously, a little or not at all, which tests only an order. Over 9 cases, the energy of an atom's whole removal from one flat face in r²SCAN+rVV10 put 7 of 20 like pairs (35%) in the measured order, where the mark was 75% and chance gives 50%. So these energies alone don't tell which oxides an acid etches. No other acid was tested. Split afterwards, 4 of 6 pairs of one valence were right, but only 3 of the other 14. The likely reason is that these energies lack the entropy of the gas that is used up, and so favour a metal that takes more ligands. With two or more ligands on the atom, one search alone can miss a far lower form. "], "members": [{"member": "SnO₂", "note": "[surface] + 4 CH₃SH → [vacancy, 4 H] + Sn(SCH₃)₄. Its own record lists a doubt.", "r²SCAN+rVV10": -2.19, "HSE06-D3(BJ)": -2.33, "rev-vdW-DF2": -2.16, "RPBE": -1.89, "ωB97M-V": -2.18}, {"member": "TiO₂", "note": "[surface] + 4 CH₃SH → [vacancy, 4 H] + Ti(SCH₃)₄. Its own record lists a doubt.", "r²SCAN+rVV10": 0.55, "HSE06-D3(BJ)": 0.71, "rev-vdW-DF2": 0.64, "RPBE": 1.16, "ωB97M-V": 0.85}], "agreement": {"margin": 0.03, "all methods but RPBE": {"on_each_member's_sign": {"agree": 2, "disagree": 0}, "on_each_pair's_order": {"agree": 1, "disagree": 0}}, "all methods": {"on_each_member's_sign": {"agree": 2, "disagree": 0}, "on_each_pair's_order": {"agree": 1, "disagree": 0}}, "HSE06-D3(BJ) against r²SCAN+rVV10": {"on_each_member's_sign": {"agree": 2, "disagree": 0}, "on_each_pair's_order": {"agree": 1, "disagree": 0}, "mean_difference": 0.01, "mean_absolute_difference_as_percent_of_the_mean_size": 10.9, "mean_absolute_difference_in_changes_between_members_as_percent_of_their_mean_size": 10.9}, "rev-vdW-DF2 against r²SCAN+rVV10": {"on_each_member's_sign": {"agree": 2, "disagree": 0}, "on_each_pair's_order": {"agree": 1, "disagree": 0}, "mean_difference": 0.06, "mean_absolute_difference_as_percent_of_the_mean_size": 4.4, "mean_absolute_difference_in_changes_between_members_as_percent_of_their_mean_size": 2.2}, "ωB97M-V against r²SCAN+rVV10": {"on_each_member's_sign": {"agree": 2, "disagree": 0}, "on_each_pair's_order": {"agree": 1, "disagree": 0}, "mean_difference": 0.155, "mean_absolute_difference_as_percent_of_the_mean_size": 11.3, "mean_absolute_difference_in_changes_between_members_as_percent_of_their_mean_size": 10.6}, "RPBE against r²SCAN+rVV10": {"on_each_member's_sign": {"agree": 2, "disagree": 0}, "on_each_pair's_order": {"agree": 1, "disagree": 0}, "mean_difference": 0.455, "mean_absolute_difference_as_percent_of_the_mean_size": 33.2, "mean_absolute_difference_in_changes_between_members_as_percent_of_their_mean_size": 11.3}}}, {"quantity": "the energy of the whole removal from the bulk crystal, in eV", "methods_and_checks": ["A model of a step in thermal atomic layer etching. Materials and reagents are varied systematically, so this pair needn't be a known or workable etch. Each value is the energy of its equation's right side less the left, so a large positive one is a very unfavourable step. What isn't in square brackets is a gas. Each gas is the one written molecule, though some would condense or form dimers, as those of Al and Ga do strongly. Plane-wave PAW DFT, with no zero-point terms. Learned potentials proposed the structures, r²SCAN+rVV10 converged them, and any other method is a single point on those. RPBE has no dispersion term, so can put a state that dispersion binds, as it does a large adsorbed molecule, far too high. This sort missed our check against whether acetylacetone etches oxide powders continuously, a little or not at all, which tests only an order. Over 9 cases, the energy of an atom's whole removal from one flat face in r²SCAN+rVV10 put 7 of 20 like pairs (35%) in the measured order, where the mark was 75% and chance gives 50%. So these energies alone don't tell which oxides an acid etches. No other acid was tested. Split afterwards, 4 of 6 pairs of one valence were right, but only 3 of the other 14. The likely reason is that these energies lack the entropy of the gas that is used up, and so favour a metal that takes more ligands. With two or more ligands on the atom, one search alone can miss a far lower form. "], "members": [{"member": "SnO₂", "note": "[Sn's share of the crystal] + 4 CH₃SH → Sn(SCH₃)₄ + 2 H₂O. Its own record lists a doubt.", "r²SCAN+rVV10": 0.31, "HSE06-D3(BJ)": -0.06, "rev-vdW-DF2": -0.13, "RPBE": -0.72, "ωB97M-V": 0.34}, {"member": "TiO₂", "note": "[Ti's share of the crystal] + 4 CH₃SH → Ti(SCH₃)₄ + 2 H₂O. Its own record lists a doubt.", "r²SCAN+rVV10": 2.43, "HSE06-D3(BJ)": 2.42, "rev-vdW-DF2": 2.15, "RPBE": 1.58, "ωB97M-V": 2.75}], "agreement": {"margin": 0.03, "all methods but RPBE": {"on_each_member's_sign": {"agree": 1, "disagree": 1}, "on_each_pair's_order": {"agree": 1, "disagree": 0}}, "all methods": {"on_each_member's_sign": {"agree": 1, "disagree": 1}, "on_each_pair's_order": {"agree": 1, "disagree": 0}}, "HSE06-D3(BJ) against r²SCAN+rVV10": {"on_each_member's_sign": {"agree": 1, "disagree": 1}, "on_each_pair's_order": {"agree": 1, "disagree": 0}, "mean_difference": -0.19, "mean_absolute_difference_as_percent_of_the_mean_size": 13.9, "mean_absolute_difference_in_changes_between_members_as_percent_of_their_mean_size": 17.0}, "rev-vdW-DF2 against r²SCAN+rVV10": {"on_each_member's_sign": {"agree": 1, "disagree": 1}, "on_each_pair's_order": {"agree": 1, "disagree": 0}, "mean_difference": -0.36, "mean_absolute_difference_as_percent_of_the_mean_size": 26.3, "mean_absolute_difference_in_changes_between_members_as_percent_of_their_mean_size": 7.5}, "ωB97M-V against r²SCAN+rVV10": {"on_each_member's_sign": {"agree": 2, "disagree": 0}, "on_each_pair's_order": {"agree": 1, "disagree": 0}, "mean_difference": 0.175, "mean_absolute_difference_as_percent_of_the_mean_size": 12.8, "mean_absolute_difference_in_changes_between_members_as_percent_of_their_mean_size": 13.7}, "RPBE against r²SCAN+rVV10": {"on_each_member's_sign": {"agree": 1, "disagree": 1}, "on_each_pair's_order": {"agree": 1, "disagree": 0}, "mean_difference": -0.94, "mean_absolute_difference_as_percent_of_the_mean_size": 68.6, "mean_absolute_difference_in_changes_between_members_as_percent_of_their_mean_size": 8.5}}}]}